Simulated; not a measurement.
{"subject": "A step of wet etching: the Zr–O bond of Zr(OH)₃–OZr(OH)₃, attacked in water by HF, with 3 further water molecules", "context": "The cluster is a free molecule that stands for one site of ZrO₂, with no lattice to hold it. A metal starts with at most four neighbours here, fewer than it has in many solids, and so may react far more easily than its film. Its levels include its uptake of water, which is taken to be fast, so they aren't like for like with a nonmetal's. It can take up only the case's own few waters, which it shares with any second metal, so it may still have too few. The etchant is met in dilute HF. Clusters and etchants are crossed systematically, so this needn't be a workable etch, and one step's rate isn't a film's etch rate.", "cluster_smiles": "[OH][Zr]([OH])([OH])[O:2][Zr:1]([OH])([OH])[OH]", "etchant_smiles": "[FH:3]", "numbered_atoms": "1 is the centre, 2 leaves it, and 3 or an atom like it attacks. Protons on N, O, S and halogens are free to move, so the names are of the starting forms.", "total_charge": 0, "method": {"search": "A learned potential (OrbMol-v2), with a correction for the solvent that we fitted to DFT, searched at random for the complexes, intermediates and saddles, with protons passing directly or by way of the other molecules. It kept only paths on which the named etchant breaks the named bond, though a water may bind the centre too, and which leave the cluster's other bonds whole. So an attack by another of the molecules, on another bond or on a capping group may be faster. It also left out structures with a further bridge to a metal, which can be much lower. Most of that search ran on a quicker network that we taught to copy the potential, which then refined the lowest. A second search tried more of the waters on each metal, and other ways of sharing them and their protons, at the minima and saddles of the likelier paths, and a third did so again at those that then seemed to decide the barrier. DFT converged those that seemed clearly lower, and ωB97M-V chose among them. B3LYP-D4 binds each of a metal's ligands about 10 kJ/mol more weakly than ωB97M-V. That, and its liking for H₃O⁺, were then allowed for in choosing those forms, the paths and the side wells. All structures are closed shells, so no path by way of radicals, or of the solid's own electrons and holes, was searched.", "structures_and_vibrations": "B3LYP-D4 in PySCF, in a C-PCM continuum of water with SMD's radii (but at least 2 Å for metals), then converged the lowest candidates, followed each saddle downhill to both its ends by relaxations in short steps, and gave the vibrations, by differences of its forces. Its basis is def2-SVP on H to F, and def2-TZVP on heavier atoms without the main groups' f functions, with diffuse functions on N, chalcogens and halogens. Every structure, vibration and energy here is from DFT or beyond. ", "energies": "Final energies are single points by PySCF, in the def2-TZVPD basis with density fitting, in SMD's continuum of water at 25 °C, with SMD18's radii for Br and I and at least 2 Å for each metal. Elements past Kr have def2's scalar-relativistic core potentials, and there is no other relativity, no spin–orbit coupling and no counterpoise correction. The second continuum is C-PCM, with 1.2 times the van der Waals radii (1.32 Å for H, and at least 2.4 Å for metals) and no surface tensions. The values in a vacuum are on the same structures. There most ions with two or more negative charges don't bind their last electrons, which only the basis holds in. CCSD(T) is a composite estimate of its basis limit in a vacuum, with ωB97M-V's solvation energy added: Hartree–Fock in quadruple zeta, MP2's correlation extrapolated from triple and quadruple zeta (both by PySCF), and Psi4's DLPNO-CCSD(T) less its local MP2 in triple zeta, with its normal cut-offs, but for a tight one on pairs and looser ones on triples. The bases are jun-cc-pV(n+d)Z for H, B to F and Al to Cl, cc-pwCVnZ for the d block, and aug-cc-pwCVnZ less its highest diffuse shell for the heavier p block, with core potentials from Cu on. The d block's outer cores and the heavier p block's d shells are correlated, and other cores are frozen. On 14 small reactions of ours, the local approximation was 0.014 eV (0.6% of their mean size) from canonical CCSD(T) on average, and at most 0.04 eV (3%), and bound every complex a little too weakly.", "charges_and_bond_orders": "Charges, Wiberg's bond orders (both in intrinsic atomic orbitals) and frontier levels are ωB97M-V's in SMD. Atoms are numbered by their lines in that point's own structure, and angles are in degrees.", "free_energies": "A free energy adds to each method's energy the zero-point and thermal terms of a rigid rotor and harmonic oscillator, with Grimme's free-rotor entropy for soft modes, at 1 mol/L. Each state is the lowest arrangement that was found for it, with no symmetry number or entropy of conformers, so values are for one bond. Changes of conformer and of hydrogen bonds, the moves of protons away from an intermediate's centre or within the reactants' and products' complexes, and a metal's uptake of water are all taken to be fast.", "barriers_and_rates": "The barrier is the largest rise in free energy along the path, from the separate reactants, their complex, or any intermediate that is reached before that rise's top. B3LYP-D4, with estimated thermal terms, judges which minima off the path are so reached. But where such a minimum seemed deep enough to raise the barrier, and its way in lay within about 30 kJ/mol of that top, ωB97M-V at 25 °C settles it for all methods. Every method's barrier is along the path that is lowest by ωB97M-V, which needn't be its own lowest. Rates are Eyring's, with no tunnelling or recrossing. The continuum is that of pure water at 25 °C at every temperature, which is a rough stand-in for a hot or concentrated bath, and its own entropy is counted in the energy. Bringing molecules together costs a gas's entropy here, so a barrier from the separate reactants probably grows too fast with temperature, by roughly 15 kJ/mol in 100 K, and these rates give no reliable activation energy."}, "known_errors": "These calculations missed their check against measurements, in every method. On 31 measured rates of molecules in water, ωB97M-V's barriers are 13 kJ/mol (17%) off on average, which is over a hundredfold in rate. It orders 49 of 53 clearly different pairs of molecules' rates rightly, but its differences are about as far off as the measured ones are large. Against 19 etch rates of Si, Ge and their compounds, each taken as one site's barrier, it's 27 kJ/mol (30%) off, and orders only 16 of 21 clear pairs rightly, so it doesn't predict selectivities. Its 22 activation energies are 30 kJ/mol (51%) too low on average. No molecule tested an oxidation, fluoride's attack on Si, or any bond of Si or Ge but Si–O, and nothing tested HfO₂, ZrO₂, a low-k film or any III–V compound but AlN. For metals, ωB97M-V's barriers are 15 kJ/mol (29%) too low on average for eight exchanges on dissolved Al and Ga. Against nine etch rates of metals' oxides they are 44 (54%) too low, and order only 8 of 14 clear pairs rightly. In our own tests, three new searches in place of the one, with an earlier and less thorough way of following them up, moved 102 barriers by 4 kJ/mol (6%) on average, 13 of them by over 10, and by at most 26. Converging and vibrating the structures again in a triple-zeta basis on every atom moved 21 smaller cases' barriers by 1.2 kJ/mol (1.4%) on average, and by at most 4. The forces leave out the grid's response. Adding it, on a finer grid, moved 34 structures' free energies by 0.3 kJ/mol on average (0.4% of a typical barrier), and by at most 3.", "separate_reactants": {"about": "The zero of every level is the cluster alone at 1 mol/L, and the etchant together with its waters at 1 mol/L, each in the continuum. Its metal has taken up no more water there, so the other levels include any that it then binds.", "cluster": {"centre": "Zr6", "centre's_charge": 1.84, "centre's_neighbours": [{"atoms": "Zr6–O5", "group": "O(Zr), which leaves", "length_ang": 1.965, "bond_order": 0.93, "charge": -0.84, "hydrogen_bonds_accepted": 0}, {"atoms": "Zr6–O7", "group": "OH", "length_ang": 2.01, "bond_order": 0.8, "charge": -0.86, "hydrogen_bonds_accepted": 1, "angle_from_the_leaving_atom": 103}, {"atoms": "Zr6–O8", "group": "OH", "length_ang": 1.994, "bond_order": 0.86, "charge": -0.87, "hydrogen_bonds_accepted": 0, "angle_from_the_leaving_atom": 111}, {"atoms": "Zr6–O9", "group": "OH", "length_ang": 1.986, "bond_order": 0.89, "charge": -0.86, "hydrogen_bonds_accepted": 0, "angle_from_the_leaving_atom": 114}], "highest_filled_eV": -10.892, "lowest_empty_eV": 0.507}, "etchant_with_its_waters": {"molecules": "HF + 3 H₂O", "highest_filled_eV": -11.694}}, "mechanism": "binding first: the metal takes a new group, beside its waters or in place of one, and the bond breaks afterwards", "lowest_path_found": [{"point": "the reactants' complex", "molecules": "Zr₂H₁₃O₁₀⁺ + F⁻", "free_energy_at_25_C_kJ_per_mol": {"ωB97M-V": -71.3, "PBE0-D3(BJ)": -48.0, "r²SCAN-D4": -66.3, "LC-ωPBE-D3(BJ)": -67.5, "ωB97M-V in C-PCM": -88.9}, "energy_without_thermal_terms_by_ωB97M-V_kJ_per_mol": -149.0, "centre": "Zr6", "centre's_charge": 1.82, "centre's_neighbours": [{"atoms": "Zr6–O5", "group": "OH(Zr), which leaves", "length_ang": 2.104, "bond_order": 0.57, "charge": -0.81, "hydrogen_bonds_accepted": 0}, {"atoms": "Zr6–O7", "group": "OH", "length_ang": 1.998, "bond_order": 0.83, "charge": -0.83, "hydrogen_bonds_accepted": 1, "angle_from_the_leaving_atom": 110}, {"atoms": "Zr6–O8", "group": "OH₂", "length_ang": 2.283, "bond_order": 0.33, "charge": -0.74, "hydrogen_bonds_accepted": 0, "angle_from_the_leaving_atom": 78}, {"atoms": "Zr6–O9", "group": "OH", "length_ang": 1.984, "bond_order": 0.92, "charge": -0.83, "hydrogen_bonds_accepted": 0, "angle_from_the_leaving_atom": 131}, {"atoms": "Zr6–O12", "group": "OH", "length_ang": 2.012, "bond_order": 0.83, "charge": -0.84, "hydrogen_bonds_accepted": 1, "angle_from_the_leaving_atom": 91}]}, {"point": "saddle 1", "what": "Between the two ends of its descents, Zr6–F10 forms.", "unstable_mode_per_cm": "107i", "that_mode_mostly_changes": ["Zr6–F10"], "free_energy_at_25_C_kJ_per_mol": {"ωB97M-V": -56.0, "PBE0-D3(BJ)": -28.1, "r²SCAN-D4": -50.2, "LC-ωPBE-D3(BJ)": -51.3, "ωB97M-V in C-PCM": -76.4}, "energy_without_thermal_terms_by_ωB97M-V_kJ_per_mol": -133.5, "centre": "Zr6", "centre's_charge": 1.79, "centre's_neighbours": [{"atoms": "Zr6–O5", "group": "OH(Zr), which leaves", "length_ang": 2.13, "bond_order": 0.52, "charge": -0.81, "hydrogen_bonds_accepted": 0}, {"atoms": "Zr6–O7", "group": "OH", "length_ang": 2.007, "bond_order": 0.83, "charge": -0.88, "hydrogen_bonds_accepted": 0, "angle_from_the_leaving_atom": 133}, {"atoms": "Zr6–O8", "group": "OH", "length_ang": 1.975, "bond_order": 0.94, "charge": -0.83, "hydrogen_bonds_accepted": 0, "angle_from_the_leaving_atom": 110}, {"atoms": "Zr6–O9", "group": "OH₂", "length_ang": 2.331, "bond_order": 0.3, "charge": -0.73, "hydrogen_bonds_accepted": 0, "angle_from_the_leaving_atom": 77}, {"atoms": "Zr6–F10", "group": "F", "length_ang": 2.958, "bond_order": 0.08, "charge": -0.69, "hydrogen_bonds_accepted": 3, "angle_from_the_leaving_atom": 74}, {"atoms": "Zr6–O12", "group": "OH", "length_ang": 2.006, "bond_order": 0.86, "charge": -0.88, "hydrogen_bonds_accepted": 0, "angle_from_the_leaving_atom": 95}]}, {"point": "intermediate 1", "what": "an intermediate with the bond whole, and a new group other than water on the metal", "molecules": "Zr₂H₁₃O₁₀F", "free_energy_at_25_C_kJ_per_mol": {"ωB97M-V": -127.6, "PBE0-D3(BJ)": -94.0, "r²SCAN-D4": -116.4, "LC-ωPBE-D3(BJ)": -123.4, "ωB97M-V in C-PCM": -175.9}, "energy_without_thermal_terms_by_ωB97M-V_kJ_per_mol": -191.8, "centre": "Zr6", "centre's_charge": 1.77, "centre's_neighbours": [{"atoms": "Zr6–O5", "group": "OH(Zr), which leaves", "length_ang": 2.159, "bond_order": 0.48, "charge": -0.84, "hydrogen_bonds_accepted": 0}, {"atoms": "Zr6–O7", "group": "OH", "length_ang": 1.99, "bond_order": 0.89, "charge": -0.85, "hydrogen_bonds_accepted": 0, "angle_from_the_leaving_atom": 93}, {"atoms": "Zr6–O8", "group": "OH", "length_ang": 1.99, "bond_order": 0.89, "charge": -0.85, "hydrogen_bonds_accepted": 0, "angle_from_the_leaving_atom": 98}, {"atoms": "Zr6–O9", "group": "OH₂", "length_ang": 2.275, "bond_order": 0.34, "charge": -0.73, "hydrogen_bonds_accepted": 0, "angle_from_the_leaving_atom": 80}, {"atoms": "Zr6–F10", "group": "F", "length_ang": 2.009, "bond_order": 0.64, "charge": -0.6, "hydrogen_bonds_accepted": 0, "angle_from_the_leaving_atom": 159}, {"atoms": "Zr6–O12", "group": "OH₂", "length_ang": 2.286, "bond_order": 0.33, "charge": -0.75, "hydrogen_bonds_accepted": 0, "angle_from_the_leaving_atom": 82}]}, {"point": "saddle 2", "what": "Between the two ends of its descents, Zr6–O5 breaks.", "unstable_mode_per_cm": "88i", "that_mode_mostly_changes": ["O5–Zr6"], "free_energy_at_25_C_kJ_per_mol": {"ωB97M-V": -72.5, "PBE0-D3(BJ)": -49.0, "r²SCAN-D4": -68.9, "LC-ωPBE-D3(BJ)": -69.3, "ωB97M-V in C-PCM": -109.7}, "energy_without_thermal_terms_by_ωB97M-V_kJ_per_mol": -144.8, "centre": "Zr6", "centre's_charge": 1.83, "centre's_neighbours": [{"atoms": "Zr6–O5", "group": "OH(Zr), which leaves", "length_ang": 3.184, "bond_order": 0.05, "charge": -0.85, "hydrogen_bonds_accepted": 1}, {"atoms": "Zr6–O7", "group": "OH₂", "length_ang": 2.256, "bond_order": 0.35, "charge": -0.74, "hydrogen_bonds_accepted": 0, "angle_from_the_leaving_atom": 85}, {"atoms": "Zr6–O8", "group": "OH", "length_ang": 1.981, "bond_order": 0.92, "charge": -0.84, "hydrogen_bonds_accepted": 0, "angle_from_the_leaving_atom": 167}, {"atoms": "Zr6–O9", "group": "OH", "length_ang": 1.997, "bond_order": 0.86, "charge": -0.88, "hydrogen_bonds_accepted": 0, "angle_from_the_leaving_atom": 59}, {"atoms": "Zr6–F10", "group": "F", "length_ang": 2.002, "bond_order": 0.65, "charge": -0.6, "hydrogen_bonds_accepted": 0, "angle_from_the_leaving_atom": 87}, {"atoms": "Zr6–O12", "group": "OH", "length_ang": 2.066, "bond_order": 0.66, "charge": -0.86, "hydrogen_bonds_accepted": 1, "angle_from_the_leaving_atom": 74}]}, {"point": "the products' complex", "molecules": "ZrH₇O₅F + ZrH₆O₅", "free_energy_at_25_C_kJ_per_mol": {"ωB97M-V": -91.5, "PBE0-D3(BJ)": -68.7, "r²SCAN-D4": -86.7, "LC-ωPBE-D3(BJ)": -90.5, "ωB97M-V in C-PCM": -131.2}, "energy_without_thermal_terms_by_ωB97M-V_kJ_per_mol": -157.2, "centre": "Zr6", "centre's_charge": 1.75, "centre's_neighbours": [{"atoms": "Zr6–O5", "group": "OH(Zr), which leaves", "length_ang": 4.344, "bond_order": 0, "charge": -0.85, "hydrogen_bonds_accepted": 1}, {"atoms": "Zr6–O7", "group": "OH", "length_ang": 2.096, "bond_order": 0.6, "charge": -0.86, "hydrogen_bonds_accepted": 1}, {"atoms": "Zr6–O8", "group": "OH₂", "length_ang": 2.273, "bond_order": 0.34, "charge": -0.72, "hydrogen_bonds_accepted": 0}, {"atoms": "Zr6–O9", "group": "OH", "length_ang": 1.996, "bond_order": 0.88, "charge": -0.85, "hydrogen_bonds_accepted": 0}, {"atoms": "Zr6–F10", "group": "F", "length_ang": 2.024, "bond_order": 0.61, "charge": -0.62, "hydrogen_bonds_accepted": 0}, {"atoms": "Zr6–O11", "group": "OH₂", "length_ang": 2.283, "bond_order": 0.33, "charge": -0.73, "hydrogen_bonds_accepted": 0}, {"atoms": "Zr6–O12", "group": "OH", "length_ang": 2.011, "bond_order": 0.83, "charge": -0.87, "hydrogen_bonds_accepted": 0}]}], "barrier": {"at_25_C_kJ_per_mol": {"ωB97M-V": 55.1, "PBE0-D3(BJ)": 45.0, "r²SCAN-D4": 47.5, "LC-ωPBE-D3(BJ)": 54.1, "ωB97M-V in C-PCM": 66.2}, "range_over_the_methods_kJ_per_mol": 21.2, "that_range_as_percent_of_ωB97M-V's_barrier": 38, "by_ωB97M-V_it_runs": "from intermediate 1 to saddle 2", "its_parts_by_ωB97M-V_kJ_per_mol": {"energy_in_a_vacuum": 57.3, "the_continuum": -10.4, "zero_point_energy": 3.4, "thermal_enthalpy": -4.6, "minus_T_times_entropy": 9.4}, "the_same_rise_by_the_structures'_B3LYP-D4_kJ_per_mol": 49.9}, "rates": [{"celsius": 25, "barrier_by_ωB97M-V_kJ_per_mol": 55.1, "log10_of_the_rate_per_second_with_1_mol_per_L_of_etchant": {"ωB97M-V": 3.1, "PBE0-D3(BJ)": 4.9, "r²SCAN-D4": 4.5, "LC-ωPBE-D3(BJ)": 3.3, "ωB97M-V in C-PCM": 1.2}}, {"celsius": 80, "barrier_by_ωB97M-V_kJ_per_mol": 56.7, "log10_of_the_rate_per_second_with_1_mol_per_L_of_etchant": {"ωB97M-V": 4.5, "PBE0-D3(BJ)": 6.0, "r²SCAN-D4": 5.6, "LC-ωPBE-D3(BJ)": 4.6, "ωB97M-V in C-PCM": 2.8}}], "another_path": {"mechanism": "binding first: the metal takes a new group, beside its waters or in place of one, and the bond breaks afterwards", "points": ["the reactants' complex", {"point": "saddle 3", "what": "Between the two ends of its descents, Zr6–F10 forms.", "unstable_mode_per_cm": "88i", "that_mode_mostly_changes": ["Zr6–F10"], "free_energy_at_25_C_kJ_per_mol": {"ωB97M-V": -52.5, "PBE0-D3(BJ)": -31.6, "r²SCAN-D4": -52.2, "LC-ωPBE-D3(BJ)": -48.7, "ωB97M-V in C-PCM": -86.8}, "energy_without_thermal_terms_by_ωB97M-V_kJ_per_mol": -124.8, "centre": "Zr6", "centre's_charge": 1.74, "centre's_neighbours": [{"atoms": "Zr6–O5", "group": "O(Zr), which leaves", "length_ang": 1.975, "bond_order": 0.89, "charge": -0.81, "hydrogen_bonds_accepted": 0}, {"atoms": "Zr6–O7", "group": "OH", "length_ang": 2.086, "bond_order": 0.64, "charge": -0.85, "hydrogen_bonds_accepted": 1, "angle_from_the_leaving_atom": 92}, {"atoms": "Zr6–O8", "group": "OH", "length_ang": 2.02, "bond_order": 0.82, "charge": -0.88, "hydrogen_bonds_accepted": 0, "angle_from_the_leaving_atom": 98}, {"atoms": "Zr6–O9", "group": "OH₂", "length_ang": 2.306, "bond_order": 0.31, "charge": -0.75, "hydrogen_bonds_accepted": 0, "angle_from_the_leaving_atom": 134}, {"atoms": "Zr6–F10", "group": "F", "length_ang": 3.14, "bond_order": 0.05, "charge": -0.7, "hydrogen_bonds_accepted": 2, "angle_from_the_leaving_atom": 83}, {"atoms": "Zr6–O12", "group": "OH", "length_ang": 2.0, "bond_order": 0.87, "charge": -0.86, "hydrogen_bonds_accepted": 0, "angle_from_the_leaving_atom": 108}]}, {"point": "intermediate 2", "what": "an intermediate with the bond whole, and a new group other than water on the metal", "molecules": "Zr₂H₁₃O₁₀F", "free_energy_at_25_C_kJ_per_mol": {"ωB97M-V": -121.1, "PBE0-D3(BJ)": -89.9, "r²SCAN-D4": -114.6, "LC-ωPBE-D3(BJ)": -113.6, "ωB97M-V in C-PCM": -162.4}, "energy_without_thermal_terms_by_ωB97M-V_kJ_per_mol": -197.6, "centre": "Zr6", "centre's_charge": 1.72, "centre's_neighbours": [{"atoms": "Zr6–O5", "group": "O(Zr), which leaves", "length_ang": 1.97, "bond_order": 0.94, "charge": -0.82, "hydrogen_bonds_accepted": 0}, {"atoms": "Zr6–O7", "group": "OH", "length_ang": 2.08, "bond_order": 0.64, "charge": -0.86, "hydrogen_bonds_accepted": 1, "angle_from_the_leaving_atom": 96}, {"atoms": "Zr6–O8", "group": "OH₂", "length_ang": 2.373, "bond_order": 0.26, "charge": -0.71, "hydrogen_bonds_accepted": 0, "angle_from_the_leaving_atom": 170}, {"atoms": "Zr6–O9", "group": "OH", "length_ang": 2.026, "bond_order": 0.8, "charge": -0.88, "hydrogen_bonds_accepted": 0, "angle_from_the_leaving_atom": 103}, {"atoms": "Zr6–F10", "group": "F", "length_ang": 2.007, "bond_order": 0.65, "charge": -0.6, "hydrogen_bonds_accepted": 0, "angle_from_the_leaving_atom": 99}, {"atoms": "Zr6–O12", "group": "OH₂", "length_ang": 2.311, "bond_order": 0.31, "charge": -0.75, "hydrogen_bonds_accepted": 0, "angle_from_the_leaving_atom": 88}]}, {"point": "saddle 4", "what": "Between the two ends of its descents, H18 moves from O11 to O5 and H19 moves from O3 to O11.", "unstable_mode_per_cm": "995i", "that_mode_mostly_changes": ["O3–H19", "O5–H18", "O11–H19", "O11–H18"], "free_energy_at_25_C_kJ_per_mol": {"ωB97M-V": -70.4, "PBE0-D3(BJ)": -55.2, "r²SCAN-D4": -78.6, "LC-ωPBE-D3(BJ)": -72.5, "ωB97M-V in C-PCM": -114.9}, "energy_without_thermal_terms_by_ωB97M-V_kJ_per_mol": -127.5, "centre": "Zr6", "centre's_charge": 1.74, "centre's_neighbours": [{"atoms": "Zr6–O5", "group": "O(Zr), which leaves", "length_ang": 2.051, "bond_order": 0.68, "charge": -0.88, "hydrogen_bonds_accepted": 1}, {"atoms": "Zr6–O7", "group": "OH", "length_ang": 2.007, "bond_order": 0.85, "charge": -0.87, "hydrogen_bonds_accepted": 0, "angle_from_the_leaving_atom": 99}, {"atoms": "Zr6–O8", "group": "OH₂", "length_ang": 2.315, "bond_order": 0.31, "charge": -0.73, "hydrogen_bonds_accepted": 0, "angle_from_the_leaving_atom": 83}, {"atoms": "Zr6–O9", "group": "OH₂", "length_ang": 2.311, "bond_order": 0.31, "charge": -0.73, "hydrogen_bonds_accepted": 0, "angle_from_the_leaving_atom": 82}, {"atoms": "Zr6–F10", "group": "F", "length_ang": 2.035, "bond_order": 0.59, "charge": -0.63, "hydrogen_bonds_accepted": 0, "angle_from_the_leaving_atom": 155}, {"atoms": "Zr6–O12", "group": "OH", "length_ang": 2.004, "bond_order": 0.86, "charge": -0.86, "hydrogen_bonds_accepted": 0, "angle_from_the_leaving_atom": 98}], "other_changing_bonds": [{"atoms": "O3–H19", "length_ang": 1.29, "bond_order": 0.35}, {"atoms": "O5–H18", "length_ang": 1.326, "bond_order": 0.31}, {"atoms": "O11–H18", "length_ang": 1.126, "bond_order": 0.51}, {"atoms": "O11–H19", "length_ang": 1.14, "bond_order": 0.49}]}, "intermediate 1", "saddle 2", "the products' complex"], "barrier_at_25_C_kJ_per_mol": {"ωB97M-V": 55.1, "PBE0-D3(BJ)": 45.0, "r²SCAN-D4": 47.5, "LC-ωPBE-D3(BJ)": 54.1, "ωB97M-V in C-PCM": 66.2}}, "net_reaction": {"about": "That bond's reaction with the neutral reagent, between separate molecules in the continuum with no explicit water, each at 1 mol/L but for water, which is pure. Against eight measured equilibria, ωB97M-V's net reactions are 28 kJ/mol (109%) too favourable for the four in which HF replaces a borate's OH, and 6 (47%) off on average for the rest. Against the NBS tables (Wagman et al., J. Phys. Chem. Ref. Data 11, Suppl. 2, 1982), ωB97M-V in SMD hydrates a lone HF 14 kJ/mol (43%) too weakly, and a water 4 kJ/mol (16%) too strongly, which by itself makes the side with HF too high.", "smiles": "F + [OH][Zr]([OH])([OH])[O][Zr]([OH])([OH])[OH] >> [OH][Zr]([OH])([OH])[F] + [OH][Zr]([OH])([OH])[OH]", "free_energy_at_25_C_kJ_per_mol": {"ωB97M-V": -51.7, "PBE0-D3(BJ)": -47.3, "r²SCAN-D4": -50.2, "LC-ωPBE-D3(BJ)": -54.2, "CCSD(T)": -39.8, "ωB97M-V in C-PCM": -50.4}, "energy_without_thermal_terms_by_ωB97M-V_kJ_per_mol": -27.8}, "other_saddles_or_held_points": {"about": "These are the structures' own B3LYP-D4 energies, with no thermal terms, above the reactants' complex. None is on the paths above.", "list": [{"between": ["the products' complex", "an intermediate with the bond whole, and a new group other than water on the metal"], "is_a_saddle": true, "energy_kJ_per_mol": 10.0, "changing_bonds_ang": ["O–Zr 2.76"]}, {"between": ["intermediate 1", "an intermediate with the bond whole, and a new group other than water on the metal"], "is_a_saddle": true, "energy_kJ_per_mol": 23.6, "changing_bonds_ang": ["O–H 1.30", "O–H 1.49", "O–H 1.05", "O–H 1.14"]}]}, "starts_in_the_search": 10237, "series": ["M(OH)₃–OM(OH)₃, in which what changes is the element M", "Zr(OH)₃–OZr(OH)₃ with each etchant"], "structures_ang": {"the separate cluster": ["O -2.193 0.197 0.410", "Zr -0.830 1.626 0.613", "O -0.705 2.315 2.484", "O -1.152 3.175 -0.607", "O 0.803 0.642 0.095", "Zr 1.154 -1.198 -0.498", "O -0.678 -2.026 -0.481", "O 2.355 -2.143 0.782", "O 2.017 -1.304 -2.283", "H -1.859 -0.671 0.086", "H -0.730 1.782 3.292", "H -1.416 3.128 -1.537", "H -1.011 -2.685 -1.108", "H 2.250 -2.194 1.743", "H 1.997 -0.644 -2.992"], "the reactants' complex": ["O 2.455 -0.296 0.958", "Zr 1.261 -1.551 -0.037", "O 2.355 -2.014 -1.652", "O -0.633 -2.312 -1.108", "O 0.428 0.281 -1.018", "Zr -0.046 2.055 0.009", "O -0.408 1.656 1.933", "O -2.106 1.286 -0.605", "O -0.712 3.797 -0.668", "F -2.542 -1.113 0.015", "O -0.408 -1.066 1.538", "O 1.904 2.489 0.244", "O 1.529 -3.272 0.934", "H 2.483 0.668 0.798", "H 2.680 -1.424 -2.346", "H -0.756 -3.274 -1.112", "H -1.138 2.018 2.457", "H -2.337 0.323 -0.369", "H -1.476 3.947 -1.244", "H -2.884 1.831 -0.410", "H -0.365 -0.140 1.881", "H -1.304 -1.115 1.107", "H -1.484 -1.902 -0.743", "H 2.548 2.814 -0.402", "H -0.121 0.076 -1.791", "H 1.075 -3.763 1.631"], "saddle 1": ["O 2.552 -0.384 0.454", "Zr 1.107 -1.573 -0.372", "O 1.840 -1.947 -2.195", "O -1.043 -2.215 -0.821", "O 0.198 0.265 -1.184", "Zr -0.800 1.917 -0.283", "O -1.392 2.297 1.597", "O -0.339 3.594 -1.219", "O 1.275 1.902 0.780", "F -2.334 -0.498 0.467", "O -0.085 -0.949 1.540", "O -2.550 1.612 -1.215", "O 1.464 -3.336 0.421", "H 3.064 -0.659 1.229", "H 1.930 -1.323 -2.929", "H -1.296 -3.110 -0.546", "H -2.331 2.297 1.833", "H -0.204 4.470 -0.829", "H 1.310 2.195 1.703", "H 1.842 1.073 0.712", "H 0.259 -0.164 1.993", "H -1.039 -0.738 1.296", "H -1.696 -1.571 -0.376", "H -2.937 0.784 -0.870", "H -0.023 0.177 -2.125", "H 1.229 -4.115 0.938"], "intermediate 1": ["O -2.128 0.163 1.111", "Zr -1.129 -1.390 0.196", "O -2.777 -2.357 -0.452", "O 0.329 -2.970 -0.781", "O 0.702 -0.204 0.611", "Zr 1.463 1.802 0.370", "O 2.119 1.882 2.247", "O 3.190 1.353 -0.511", "O -0.681 2.280 0.965", "F 1.458 3.769 -0.036", "O -0.756 -2.575 1.787", "O 0.435 1.597 -1.662", "O -0.829 -0.584 -1.731", "H -3.086 0.268 1.026", "H -3.305 -2.204 -1.247", "H 0.832 -2.675 -1.557", "H 1.727 1.889 3.129", "H 3.482 1.215 -1.422", "H -1.148 3.000 0.515", "H -1.325 1.491 1.030", "H -0.165 -3.318 1.963", "H 1.225 -0.674 1.279", "H 0.956 -3.450 -0.217", "H -0.098 0.717 -1.773", "H 1.019 1.675 -2.432", "H -1.510 -0.699 -2.408"], "saddle 2": ["O 1.138 -3.211 -0.172", "Zr -0.215 -1.761 0.184", "O -1.869 -2.921 0.299", "O -0.281 -2.201 2.497", "O 1.090 -0.360 0.893", "Zr 1.036 2.469 -0.565", "O -0.161 1.396 -2.148", "O 1.294 4.040 -1.745", "O 2.480 1.138 -0.926", "F 1.836 3.235 1.102", "O -0.326 -1.122 -1.781", "O -0.765 2.323 0.437", "O -1.717 -0.077 0.624", "H 0.956 -4.130 -0.411", "H -2.535 -2.993 0.995", "H -0.656 -3.045 2.794", "H -0.241 0.377 -2.036", "H 0.762 4.849 -1.757", "H 1.121 0.053 1.766", "H 2.309 0.352 -0.364", "H 0.125 -1.617 -2.480", "H -1.054 1.728 -2.327", "H 0.521 -2.057 3.026", "H -0.842 2.769 1.293", "H -1.393 0.882 0.548", "H -2.612 -0.116 0.256"], "the products' complex": ["O 0.196 1.004 1.781", "Zr -0.935 2.332 0.328", "O -1.902 3.465 -0.946", "O -2.183 0.715 0.208", "O 0.791 2.105 -0.741", "Zr 0.922 -2.237 -0.670", "O 1.549 -0.931 0.845", "O 0.677 -0.290 -1.818", "O 2.810 -2.624 -1.191", "F 0.120 -2.859 -2.422", "O -1.161 -1.664 0.066", "O 0.571 -3.923 0.368", "O -1.153 3.534 1.922", "H -0.235 0.718 2.600", "H -2.420 3.957 -1.590", "H -2.983 0.781 -0.334", "H 2.489 -0.710 0.915", "H 0.734 0.634 -1.421", "H -1.556 -0.730 0.114", "H 0.111 -0.242 -2.603", "H 0.743 0.205 1.420", "H -1.548 -2.171 0.795", "H 3.680 -2.366 -0.860", "H -0.255 -4.223 0.770", "H 1.653 2.168 -0.301", "H -0.713 3.352 2.766"], "saddle 3": ["O -3.360 0.398 -0.304", "Zr -1.592 0.858 0.511", "O -2.226 1.221 2.375", "O -0.780 1.114 -1.622", "O -0.712 -0.897 0.618", "Zr 0.729 -2.011 -0.145", "O 0.823 -0.861 -1.882", "O 1.408 -2.798 1.587", "O 2.991 -1.700 -0.474", "F 2.529 0.436 0.649", "O -1.975 3.131 0.081", "O -0.126 -3.620 -0.970", "O 0.451 1.735 0.933", "H -3.597 -0.013 -1.146", "H -1.751 1.496 3.171", "H -1.437 1.106 -2.334", "H 1.638 -0.678 -2.369", "H 2.291 -2.941 1.953", "H 3.555 -2.272 0.070", "H 3.011 -0.776 -0.036", "H -1.879 3.757 0.817", "H -1.530 3.540 -0.679", "H -0.119 0.353 -1.819", "H -0.297 -4.429 -0.465", "H 0.634 2.651 0.676", "H 1.320 1.198 0.803"], "intermediate 2": ["O 2.506 -0.340 2.434", "Zr 0.606 -0.055 1.795", "O 1.621 1.430 0.266", "O 0.857 1.869 3.186", "O 0.433 -1.333 0.275", "Zr -0.103 -1.281 -1.620", "O 0.834 0.526 -2.048", "O -0.926 -0.863 -3.806", "O -1.539 -2.706 -1.721", "F 1.369 -2.406 -2.394", "O -1.067 1.067 1.253", "O -1.829 0.137 -1.028", "O -0.271 -1.134 3.269", "H 3.229 0.273 2.620", "H 1.355 1.160 -0.674", "H 0.050 2.306 3.502", "H 0.532 1.193 -2.680", "H -0.902 0.031 -4.183", "H -1.778 -1.246 -4.072", "H -2.329 -2.787 -2.270", "H -1.604 0.566 -0.129", "H -1.159 2.024 1.357", "H 1.430 1.772 3.964", "H -2.686 -0.301 -0.914", "H -1.218 -1.318 3.333", "H 2.590 1.416 0.284"], "saddle 4": ["O 0.279 3.399 1.565", "Zr 0.207 1.555 0.803", "O 2.139 1.228 1.646", "O -1.465 0.919 1.774", "O 0.532 -0.365 0.061", "Zr -0.502 -1.786 -0.998", "O -0.289 -3.338 0.257", "O -2.292 -1.052 0.273", "O -1.006 0.025 -2.341", "F -2.073 -2.508 -2.071", "O 2.837 -0.833 0.656", "O 0.956 -2.326 -2.263", "O -0.198 2.161 -1.106", "H 0.668 4.175 1.983", "H 2.713 1.953 1.932", "H -2.064 1.531 2.227", "H -0.781 -3.603 1.045", "H 1.767 -0.777 0.311", "H 2.702 0.150 1.218", "H -2.101 -0.279 0.888", "H -3.137 -0.870 -0.165", "H -1.901 0.102 -2.702", "H -0.759 0.923 -1.950", "H 1.343 -1.894 -3.035", "H 2.903 -1.553 1.303", "H -0.479 3.064 -1.313"]}, "run_times": ["search by a learned potential (OrbMol-v2) plus a model of solvation (26 atoms): 591 s on 32 vCPUs (Intel Xeon).", "convergence of saddles, with the descents to their ends, by B3LYP-D4 in C-PCM water, in PySCF, 10 runs (26 atoms): 607 to 1,383 s each on 16 vCPUs (AMD EPYC, Intel Xeon).", "relaxation of the lowest candidates by B3LYP-D4 in C-PCM water, in PySCF, 7 runs (26 atoms): 436 to 761 s each on 16 vCPUs (AMD EPYC).", "search by a learned potential (OrbMol-v2) plus a model of solvation, 5 runs (11 to 26 atoms): 125 to 2,729 s each on 16 vCPUs (AMD EPYC, Intel Xeon).", "vibrations by B3LYP-D4 in C-PCM water, in PySCF, 9 runs (26 atoms): 608 to 817 s each on 32 vCPUs (AMD EPYC, Intel Xeon).", "def2-TZVPD single points in PySCF, in four functionals in SMD water, and in ωB97M-V also in C-PCM and a vacuum, 15 runs (26 atoms): 710 to 993 s each on 8 vCPUs (AMD EPYC, Intel Xeon).", "relaxation of the lowest candidates by B3LYP-D4 in C-PCM water, in PySCF (15 atoms): 233 s on 8 vCPUs (AMD EPYC).", "vibrations by B3LYP-D4 in C-PCM water, in PySCF (15 atoms): 340 s on 16 vCPUs (AMD EPYC).", "relaxation of the lowest candidates by B3LYP-D4 in C-PCM water, in PySCF, 8 runs (2 to 11 atoms): 12 to 136 s each on 4 vCPUs (AMD EPYC, Intel Xeon).", "vibrations by B3LYP-D4 in C-PCM water, in PySCF, 5 runs (2 to 11 atoms): 7 to 133 s each on 4 vCPUs (AMD EPYC, Intel Xeon).", "def2-TZVPD single points in PySCF, in four functionals in SMD water, and in ωB97M-V also in C-PCM and a vacuum, 6 runs (2 to 15 atoms): 11 to 511 s each on 4 vCPUs (AMD EPYC, Intel Xeon).", "search by a learned potential (OrbMol-v2) plus a model of solvation, 3 runs (2 to 9 atoms): 11 to 240 s each on 4 vCPUs (AMD EPYC)."]}